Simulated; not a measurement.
{"formula": "Sn3Te3Se", "space_group": "P2_1/m", "property": "relaxed structure and formation energy", "method": {"name": "r²SCAN+rVV10", "program": "dft"}, "notes": ["The values with spin–orbit coupling rest on a further run, with no atom moved. All the others leave it out.", "The hull is built from a list of measured and predicted phases of these elements, in the same method. Most of those were relaxed by a learned potential and then loosely by DFT, which in a few left the potential's cell as it was.", "The states at the Fermi level are averaged over about 0.1 eV.", "A label such as Sn1 counts that element's sites, in the structure's order.", "The formation energy is relative to grey Sn, trigonal Te and trigonal Se.", "Our list of phases has no other structure of this formula, so none was compared."], "values": {"formation_energy_eV_per_atom": -0.251, "energy_above_hull_meV_per_atom": 54, "cohesive_energy_eV_per_atom": 3.2, "band_gap_eV": 0.0, "states_at_fermi_level_per_eV_per_atom": 0.38, "unenhanced_sommerfeld_coefficient_mJ_per_K2_per_mol_of_atoms": 0.9, "density_g_per_cm3": 6.28, "volume_Å3_per_atom": 30.91, "magnetic_order": "none", "formation_energy_with_spin_orbit_eV_per_atom": -0.245, "band_gap_with_spin_orbit_eV": 0.0, "states_at_fermi_level_with_spin_orbit_per_eV_per_atom": 0.38, "dimensions_of_bonding": 3, "is_polar": false, "nearest_neighbours_Å": {"Sn–Se": 2.97, "Sn–Te": 2.97}, "neighbours": {"Sn1": "1 Se at 2.97 Å and 5 Te (2 at 2.97, 1 at 2.99 and 2 at 3.05 Å) [SnSeTe₅ octahedron]", "Sn2": "3 Se at 2.98 Å and 3 Te at 3.04 Å [SnSe₃Te₃ octahedron, angles 85 to 93°]", "Sn3": "2 Se at 2.97 Å and 4 Te (1 at 2.98, 2 at 3.04 and 1 at 3.23 Å) [SnSe₂Te₄ octahedron, angles 86 to 93°]", "Te1": "4 Sn (1 at 2.99, 1 at 3.04 and 2 at 3.05 Å)", "Te2": "5 Sn (4 at 3.04 and 1 at 3.23 Å)", "Te3": "3 Sn (2 at 2.97 and 1 at 2.98 Å)", "Se": "6 Sn (3 at 2.97 and 3 at 2.98 Å)"}, "lowest_mixture_of_other_formulas": [{"formula": "Sn3Te4", "space_group": "R-3m", "share_of_atoms": 0.75, "formation_energy_eV_per_atom": -0.252, "structure_is_from": "Alexandria"}, {"formula": "SnSe", "space_group": "Pnma", "share_of_atoms": 0.143, "formation_energy_eV_per_atom": -0.478, "structure_is_from": "the Materials Project"}, {"formula": "SnSe2", "space_group": "P-3m1", "share_of_atoms": 0.107, "formation_energy_eV_per_atom": -0.443, "structure_is_from": "the Materials Project"}], "energy_above_that_mixture_meV_per_atom": 54}, "structure": {"cell": {"a": 8.576, "b": 4.211, "c": 11.983, "beta": 90.74}, "sites": [["Sn", "2e", 0.1233, 0.25, 0.1256], ["Sn", "2e", 0.1205, 0.25, 0.6225], ["Sn", "2e", 0.6305, 0.25, 0.627], ["Te", "2e", 0.1335, 0.25, 0.876], ["Te", "2e", 0.6244, 0.25, 0.3575], ["Te", "2e", 0.632, 0.25, 0.8755], ["Se", "2e", 0.1247, 0.25, 0.3737]], "relaxed_in": "r²SCAN+rVV10", "before_relaxation": {"source": "a calculated one from the Alexandria database", "space_group": "P2_1/m", "cell": {"a": 8.764, "b": 4.245, "c": 12.167, "beta": 91.94}, "sites": [["Sn", "2e", 0.117, 0.25, 0.1278], ["Sn", "2e", 0.1234, 0.25, 0.6232], ["Sn", "2e", 0.6342, 0.25, 0.6225], ["Te", "2e", 0.1365, 0.25, 0.8787], ["Te", "2e", 0.62, 0.25, 0.3557], ["Te", "2e", 0.6417, 0.25, 0.8703], ["Se", "2e", 0.122, 0.25, 0.3762]]}}, "notes_on_the_results": {"notes": ["DFT reaches this structure both by itself and after a learned potential has taken the relaxation's first steps. No distortion of lower symmetry was looked for, except any that an order of spins or orbitals brings, so the crystal may be unstable against one.", "Through its 5 Te and 1 Se, Sn1 shares edges with 8 Sn, and corners with 2 Sn (Sn–Se/Te–Sn 176 to 179°). Through its 3 Te and 3 Se, Sn2 shares edges with 10 Sn, and corners with 6 Sn (Sn–Se/Te–Sn 172 to 179°). Through its 4 Te and 2 Se, Sn3 shares edges with 10 Sn, and corners with 4 Sn (Sn–Se/Te–Sn 172 to 179°).", "No moments survive from a start with parallel spins."], "on_the_method": {"known_error": "On compounds with a large volume per atom in our tests, it missed measured formation enthalpies by 0.06 eV per atom and volumes by 1.7% on average. Its competing phases and elements may have used any of our builds. Put on one zero, their energies agreed within 0.13 meV per atom in nine of ten, but about one magnetic run in fifty ended in another state."}}, "run_times": {"relaxation_and_ground_state": ["The learned potential PET-MAD, first guess at the structure, which DFT may not use (14 atoms): 15 s on 4 vCPUs (AMD EPYC).", "r²SCAN+rVV10 single point, 2 runs (14 atoms, 24 k-points, spin-polarised): 26 to 29 s each on 4 vCPUs (AMD EPYC).", "r²SCAN+rVV10 single point, 3 runs (14 atoms): from 8 s (72 k-points, light settings) to 23 s (192 k-points) on 16 vCPUs (AMD EPYC), summing to 42 s.", "r²SCAN+rVV10 relaxation, 3 runs (14 atoms): from 17 s (36 k-points, 5 steps) to 46 s (192 k-points, 8 steps) on 16 vCPUs (AMD EPYC), summing to 93 s.", "r²SCAN+rVV10 single point with band energies (14 atoms, 120 k-points, bands at 167 k-points): 27 s on 16 vCPUs (AMD EPYC).", "r²SCAN+rVV10 single point with density of states (14 atoms, 48 k-points, 384-point k-mesh for the density of states): 17 s on 16 vCPUs (AMD EPYC).", "r²SCAN+rVV10+SOC single point with density of states (14 atoms, 48 k-points, 384-point k-mesh for the density of states): 60 s on 16 vCPUs (AMD EPYC).", "Together these used 68 vCPU-minutes."]}}